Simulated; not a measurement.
{"formula": "Rb4TlNp3Se8", "space_group": "R-3m", "property": "relaxed structure and formation energy", "method": {"name": "r²SCAN+rVV10", "program": "dft", "known_error": "On compounds of Pa to Cm in our tests, with or without rVV10, it missed over 50 measured formation enthalpies by 0.07 to 0.08 eV per atom and 147 volumes by 2.2% on average."}, "notes": ["A learned potential took the relaxation's first steps, and DFT finished it. No distortion of lower symmetry was looked for, except any that an order of spins or orbitals brings, so the crystal may be unstable against one.", "The values with spin–orbit coupling rest on a further run, with no atom moved and the spins started along c. All the others leave it out. With Pa to Cm we haven't tested the coupling's effect on the formation energy against measurement, and it can differ much between functionals and between programs.", "The hull is built from a list of measured and predicted phases of these elements, in the same method. Most of those were relaxed by a learned potential and then loosely by DFT, which in a few left the potential's cell as it was.", "In our tests the cohesive energies of Th to Cm missed by up to 1 eV per atom.", "Without spin–orbit coupling, which lowers free atoms of Tl, Pb, Bi and Po, the cohesive energy is too high.", "The states at the Fermi level are averaged over about 0.1 eV.", "A label such as Rb1 counts that element's sites, in the structure's order.", "The formation energy is relative to bcc Rb, hcp Tl, α-Np and trigonal Se.", "Our list of phases has no other structure of this formula, so none was compared.", "A partly filled 5f shell has several states in r²SCAN, and a calculation can end in one that is up to 0.1 eV per atom above the lowest, with another gap and another ranking of the magnetic orders.", "The moments on neptunium are the spins alone, without the orbital moment, which opposes the spin and is usually as large or larger. The real moments on neptunium, and their order, may be quite different, or they may vanish.", "Neptunium has no stable isotope, so this crystal is radioactive.", "r²SCAN+rVV10 can give a metal moments that are too large, or that the real one lacks, and can choose the wrong order."], "caution": "Some of these results are doubtful; see the notes after them.", "values": {"formation_energy_eV_per_atom": -1.536, "energy_above_hull_meV_per_atom": 16, "cohesive_energy_eV_per_atom": 4.16, "band_gap_eV": 0.0, "states_at_fermi_level_per_eV_per_atom": 0.3, "unenhanced_sommerfeld_coefficient_mJ_per_K2_per_mol_of_atoms": 0.7, "density_g_per_cm3": 6.13, "volume_Å3_per_atom": 31.97, "magnetic_order": "antiferromagnetic", "kind_of_order_is_decided_in_this_method": false, "net_moment_μB_per_formula_unit": 0.0, "formation_energy_with_spin_orbit_eV_per_atom": -1.487, "band_gap_with_spin_orbit_eV": 0.0, "states_at_fermi_level_with_spin_orbit_per_eV_per_atom": 0.36, "dimensions_of_bonding": 3, "is_polar": false, "nearest_neighbours_Å": {"Np–Se": 2.89, "Tl–Se": 3.07, "Rb–Se": 3.34}, "neighbours": {"Rb1": "6 Se at 3.34 Å [RbSe₆ octahedron, angles 76 to 104°]", "Rb2": "6 Se (2 at 3.44 and 4 at 3.50 Å) [RbSe₆ octahedron, angles 78 to 102°]", "Tl": "6 Se at 3.07 Å [TlSe₆ octahedron, angles 83 to 97°]", "Np": "6 Se (4 at 2.89 and 2 at 2.96 Å) [NpSe₆ octahedron, angles 84 to 96°]", "Se1": "3 Np at 2.96 Å and 3 Rb at 3.44 Å", "Se2": "2 Np at 2.89 Å, 1 Tl at 3.07 Å and 3 Rb (1 at 3.34 and 2 at 3.50 Å)"}, "lowest_mixture_of_other_formulas": [{"formula": "Rb2NpSe3", "space_group": "C2/m", "share_of_atoms": 0.562, "formation_energy_eV_per_atom": -1.604, "structure_is_from": "Alexandria"}, {"formula": "RbNpSe2", "space_group": "R-3m", "share_of_atoms": 0.25, "formation_energy_eV_per_atom": -1.794, "structure_is_from": "Alexandria"}, {"formula": "Tl4NpSe4", "space_group": "C2/m", "share_of_atoms": 0.141, "formation_energy_eV_per_atom": -0.881, "structure_is_from": "Alexandria"}, {"formula": "NpSe2", "space_group": "Pbcm", "share_of_atoms": 0.047, "formation_energy_eV_per_atom": -1.643, "structure_is_by_analogy": true}], "energy_above_that_mixture_meV_per_atom": 16}, "structure": {"cell": {"a": 8.692, "c": 23.454}, "sites": [["Rb", "3a", 0, 0, 0], ["Rb", "9e", 0.5, 0, 0], ["Tl", "3b", 0, 0, 0.5], ["Np", "9d", 0.5, 0, 0.5], ["Se", "6c", 0, 0, 0.2332], ["Se", "18h", 0.1574, 0.8426, 0.1005]], "relaxed_in": "r²SCAN+rVV10", "before_relaxation": {"source": "a calculated one from the Alexandria database", "space_group": "R-3m", "cell": {"a": 8.797, "c": 23.594}, "sites": [["Rb", "3a", 0, 0, 0], ["Rb", "9e", 0.5, 0, 0], ["Tl", "3b", 0, 0, 0.5], ["Np", "9d", 0.5, 0, 0.5], ["Se", "6c", 0, 0, 0.2316], ["Se", "18h", 0.1517, 0.8483, 0.1024]]}}, "notes_on_the_results": {"notes": ["Through its 6 Se, Tl shares edges with 6 Np. Through its 6 Se, Np shares edges with 2 Tl and 4 Np. That count leaves out Rb.", "The magnetic order is undecided, since the states that were compared may fill their orbitals differently.", "Any gap is under 0.05 eV. Its Fermi level lies about 0.4 eV below a gap of about 0.8 eV, with 4 holes between them for every 32 atoms. r²SCAN puts the filled 5f levels of neptunium too high and the empty ones too low, which can close a gap."]}, "run_times": {"relaxation_and_ground_state": ["The learned potential PET-OMat, first guess at the structure, which DFT may not use (16 atoms): 5 s on 4 vCPUs (AMD EPYC).", "r²SCAN+rVV10 single point (16 atoms, 25 k-points, spin-polarised): 11 min on 4 vCPUs (Intel Xeon).", "r²SCAN+rVV10 single point, 7 runs (spin-polarised): from 2.0 min (16 atoms, 108 k-points, light settings) to 31 min (32 atoms, 54 k-points, light settings) on 16 vCPUs (Intel Xeon), summing to 66 min.", "r²SCAN+rVV10 relaxation, 3 runs (spin-polarised): from 6.6 min (16 atoms, 108 k-points, 6 steps) to 11 min (16 atoms, 432 k-points, 2 steps) on 16 vCPUs, summing to 25 min.", "r²SCAN+rVV10 relaxation (16 atoms, 108 k-points, spin-polarised, 7 steps): 36 min on 32 vCPUs (Intel Xeon).", "r²SCAN+rVV10 relaxation, with its SCF unconverged (16 atoms, 108 k-points, spin-polarised): 7.3 min on 16 vCPUs (Intel Xeon).", "r²SCAN+rVV10 single point with band energies (32 atoms, 242 k-points, bands at 36 k-points, spin-polarised): 18 min on 16 vCPUs (Intel Xeon).", "r²SCAN+rVV10 single point with density of states (32 atoms, 25 k-points, 200-point k-mesh for the density of states, spin-polarised): 5.8 min on 16 vCPUs (Intel Xeon).", "r²SCAN+rVV10+SOC single point with density of states (32 atoms, 25 k-points, 200-point k-mesh for the density of states): 42 min on 32 vCPUs (Intel Xeon).", "Together these used 75 vCPU-hours."]}}